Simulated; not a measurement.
{"formula": "Sr3Au3Sn", "space_group": "C2/m", "property": "orbital make-up of the electronic states", "method": {"name": "r²SCAN, with Löwdin's projections of the states", "program": "our DFT code", "known_error": "In our tests on 61 crystals, our DFT code and VASP agreed within 0.05 eV on a centre and 1 point on a share nine times in ten, but another choice of orbitals often changes a share by 10 to 60% of itself, and typically moves a centre by 0.1 eV, or by 0.3 for an early metal's d and 0.7 for a metal's p."}, "notes": ["Our DFT code projects the states on free atoms' orbitals, made orthogonal by Löwdin's method, and our own script averages over energy, so counts and shares are approximate.", "A shell's centre is the mean energy of the middle 80% of its filled states, over all its element's atoms, and its marks are the means around their 10% and 90% points. Its count includes its share of the bonds, so a formally empty shell has one too.", "Energies are from the Fermi level, and states are counted down to −12 eV, or −17 for Sn 5s and Sn 5p. A shell may have gaps between its marks, so its centre is a mean and needn't be a level. Weight in a distant band can pull a mark far out, and the centre too.", "Densities of states are of both spins, and are converged to about 5%, except beside narrow peaks and in dips. Those at the Fermi level are averaged over about 0.1 eV, so beside a steep edge they take in its tail.", "The rest of the states lies in shells that aren't named, such as most elements' outer s, or in no orbital, as between the atoms. Most metals' empty p shells aren't projected on, so their neighbours' counts and shares take in part of that weight.", "The empty d shell of Sr is projected on for the shares, and not for the counts.", "The d shell of Sr is wide enough to take in part of the neighbours' states, so its weight at the Fermi level can be too high.", "These states are calculated without spin–orbit coupling, which would split Au 5d and Sn 5p."], "structure": {"cell": {"a": 11.789, "b": 4.562, "c": 15.835, "beta": 109.58}, "sites": [["Sr", "4i", 0.0232, 0, 0.3849], ["Sr", "4i", 0.1059, 0, 0.9228], ["Sr", "4i", 0.2421, 0, 0.2292], ["Au", "4i", 0.3694, 0, 0.4584], ["Au", "4i", 0.3902, 0, 0.9235], ["Au", "4i", 0.4731, 0, 0.7711], ["Sn", "4i", 0.2616, 0, 0.6018]], "relaxed_in": "r²SCAN", "starting_structure": "a calculated one from the Alexandria database"}, "values": {"filled_shells": {"Au 5d": {"electrons_per_atom": 9.8, "centre_eV": -4.61, "lower_mark_eV": -5.3, "upper_mark_eV": -3.7}, "Sn 5s": {"electrons_per_atom": 1.7, "centre_eV": -7.15, "lower_mark_eV": -9.0, "upper_mark_eV": -2.3}, "Sn 5p": {"electrons_per_atom": 3.5, "centre_eV": -2.32, "lower_mark_eV": -5.4, "upper_mark_eV": -0.3}}, "states_at_the_fermi_level_per_eV_per_atom": 0.49, "mean_states_per_eV_per_atom_in_ranges_from_the_fermi_level": {"−1.5 to 0 eV": 0.43, "−0.3 to 0 eV": 0.55, "0 to 0.3 eV": 0.53, "0 to 1.5 eV": 0.58}, "shares_at_the_fermi_level_percent": {"Sr 4d": 42, "Sn 5p": 24, "Au 5d": 5, "Sn 5s": 1, "the rest": 27}, "states_at_the_fermi_level_per_eV_per_atom_of_its_element": {"Sr 4d": 0.48, "Au 5d": 0.062, "Sn 5s": 0.044, "Sn 5p": 0.82}}, "ground_state": {"method": "r²SCAN", "program": "our DFT code", "energy_above_hull_meV_per_atom": 59, "magnetic_order": "none"}, "notes_on_the_results": {"notes": ["Within 1.5 eV of the Fermi level the density of states, per eV and atom and averaged over about 0.1 eV, is highest (0.75) at +0.80 eV. Within 1.5 eV of the Fermi level it is lowest (0.25) at the lower end of that range."]}, "run_times": {"this_property": ["Our DFT code, r²SCAN single point with density of states, 2 runs (14 atoms, 9×9×9 k-mesh, 16×16×16 k-mesh for the density of states): 5.5 to 10 min each on 16 vCPUs (Intel Xeon).", "Of these, the runs added for the analysis of the shells (methods run: r²SCAN) used 2.7 vCPU-hours.", "Of these, the runs added for the analysis of the Fermi level (methods run: r²SCAN) used 89 vCPU-minutes.", "A calculation may also rest on runs that weren't added for it."]}}